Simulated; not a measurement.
{"formula": "CaRhPdAl5", "space_group": "Imm2", "property": "plasma frequency and Fermi velocity", "method": {"name": "r²SCAN", "program": "The DFT code and BoltzTraP2 26.3.1", "known_error": "In our tests on 28 metals, its plasma frequencies missed the measured ones by 13% in the median and were mostly too high, most of all in the magnets Fe and FeSn, at 1.7 and 2.6 times the measured."}, "notes": ["BoltzTraP2 interpolated the bands from 645 irreducible k-points. The sums over the Fermi surface are at 300 K, without spin–orbit coupling. The plasma frequency is Drude's, unscreened. All electrons are taken to have one mean free path λ, which isn't calculated. Correlations that make electrons heavier are left out."], "structure": {"cell": {"a": 3.967, "b": 7.373, "c": 9.853}, "sites": [["Ca", "2a", 0, 0, 0], ["Rh", "2b", 0, 0.5, 0.2403], ["Pd", "2b", 0, 0.5, 0.755], ["Al", "2b", 0, 0.5, 0.9997], ["Al", "4d", 0, 0.1865, 0.6547], ["Al", "4d", 0, 0.1932, 0.3474]], "relaxed_in": "r²SCAN", "starting_structure": "a calculated one from the Open Quantum Materials Database"}, "values": {"plasma_frequency_eV": 4.9, "rms_fermi_velocity_1e5_m_per_s": 6.25, "resistivity_times_mean_free_path_1e-16_ohm_m2": 13.6, "lowest_plasma_frequency_eV": 4.14, "highest_plasma_frequency_eV": 5.69, "resistivity_times_mean_free_path_along_best_axis_1e-16_ohm_m2": 10.5, "resistivity_times_mean_free_path_along_worst_axis_1e-16_ohm_m2": 17.9}, "ground_state": {"method": "r²SCAN", "program": "dft", "energy_above_hull_meV_per_atom": 77, "magnetic_order": "none"}, "notes_on_the_results": {"notes": ["The plasma frequency is 5.69 eV along a, 4.74 along c and 4.14 along b, with a root mean square of 4.90. On their own k-mesh, these sums have 0.42 states per eV and atom at the Fermi level.", "The resistivity times λ is 10.5 × 10⁻¹⁶ Ω m² along a, 14.4 along c and 17.9 along b, with a harmonic mean of 13.6."]}, "run_times": {"this_property": ["r²SCAN single point with band energies (8 atoms, 288 k-points, bands at 98 k-points): 17 s on 4 vCPUs (AMD EPYC).", "r²SCAN single point with band energies, 4 runs (8 atoms, 288 k-points): from 13 s (bands at 268 k-points) to 17 s (bands at 320 k-points) on 16 vCPUs (AMD EPYC), summing to 56 s.", "BoltzTraP2, band interpolation and Boltzmann transport, 3 runs (8 atoms, 5 bands): from 6 s (98 irreducible k-points) to 10 s (645 irreducible k-points) on 4 vCPUs (AMD EPYC), summing to 24 s.", "Together these used 18 vCPU-minutes."]}}